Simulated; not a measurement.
{"film": "amorphous InGaZnO₄ of low density (5.24 g/cm³)", "defect": "one added H", "series": "Added H atoms in amorphous InGaZnO₄ of low density (5.24 g/cm³), from site to site", "method": "Plane-wave PAW DFT in our DFT code, at the one k-point (¼, ¼, ¼) and at the film's own fixed lattice. r²SCAN found the structures, with the middle of a smooth cutoff at 330 eV in the searches and then at 540 eV. HSE06, DD-PBE0 and HISS are single points at those structures, at 510 eV. DD-PBE0 has 1/ε∞ = 0.307 of exact exchange, by the film's calculated ε∞, and HISS is a double range-separated hybrid. An even number of electrons was relaxed without spin, and then tested for a lower magnetic state in r²SCAN, but in the hybrids only at saddles with a narrow gap. \"HSE06, relaxed\" is no single point, but has each structure converged again in HSE06. At each charge DFT relaxed starting structures about the site, and for a full shell that stayed there a learned potential proposed more. The lowest form at the site was taken, which needn't be the lowest in the cell. Where hops were searched, it then settled, step by step, into any lower minimum that it reaches with its electrons kept, either over less than 0.2 eV or, if that minimum is no hop away, by a way no higher than its lowest hop. Values are for the settled form unless they say otherwise. H was searched throughout one sphere, of radius 3.5 Å about an O, so its forms lie at different places. At +1 it's a hydroxyl. At −1 it was searched as H⁻ on metal, and separately as a hydroxyl beside two electrons that metals trap within 4.2 Å of the H, and a level takes the lower of those in each method unless it says otherwise. That second search mostly began by drawing two metals together as the O between them made way. It had no learned potential, hops or settling, so how fast its form arises is unknown, and charge 0 wasn't started from it. A hop moves an O or H by over 1.5 Å to another site, or changes what an H is bonded to. It keeps any trapped electrons at every minimum and saddle on its way, and in r²SCAN has a barrier back of at least 0.15 eV. Its barrier is r²SCAN's highest saddle over the start, with no zero-point energy or correction for images. Where it has several, those within 0.1 eV of that one were tested too, and some lower ones, as where its prefactor is large. Its rate adds the waiting time over any of them that lengthens the wait by a quarter or more in some method. An untested one may still be the slowest. A rate is along that one way, and counts no time in any minimum but the start. A hop's end may fall further. A single hop may be undone, so these aren't the activation energies of diffusion. Climbing-image nudged elastic bands (NEBs) ran towards the likeliest neighbouring minima. A saddle was sought at each hump, and any that converged was relaxed down both sides, until saddles, or NEBs with no hump, joined the two ends, or a few rounds had run. The lowest hops found are given, with each sort of end in turn. Rates are from harmonic transition-state theory with quantum modes and no thermal expansion, times Skodje and Truhlar's tunnelling factor for a parabolic barrier. A prefactor is one saddle's rate divided by exp(−barrier/kT), so it includes the zero-point energy, which the barrier leaves out. Every method's rate has r²SCAN's prefactor, in which any other mode within 15 cm⁻¹ of zero counts as 15. The modes are the whole cell's, at the lower cutoff. Structures and charges are r²SCAN's. In, Ga and Zn count as bonded to O within 2.65, 2.35 and 2.5 Å, and to H within 2.45, 2.2 and 2.25. A bond to O is broken or made if it passes that by 0.15 Å on both sides. Coordinates are in Å from the O, the vacant site, the H or the middle of two H.", "film's_making": "The film is modelled by 8 cubic, periodic and stoichiometric cells of 168 atoms, with no surface and no hydrogen of their own. A learned potential cooled each from a melt, at 10 K/ps from 1,900 to 700 K, in a swollen box that it then released, which left it less dense, with wider voids. r²SCAN relaxed the cells to zero pressure, though a cube keeps a shear stress of about 1 GPa, and aged them: it put a vacancy (neutral, and +2) or a proton at each O, or a hydride beside each metal atom, relaxed, undid that and relaxed again, and kept any form that was over 0.04 eV lower with no O–O or metal–metal bond. A wider search can still find lower ones. A sputtered or ALD film isn't made so, and its structure may differ.", "known_errors": "At 34 sites r²SCAN's search was repeated with twice the effort and another seed. Of their 50 lowest barriers, 37 stayed within 0.05 eV. The rest moved by a median of 24%, and three several-fold, mostly as the defect began in another form. At the full cutoff and with opposite finite differences, 12 hops' r²SCAN prefactors moved by 0.08 of a decade (root mean square; 20%), but the harmonic approximation itself wasn't tested. Converged again in cells eight times as large, in r²SCAN at the lower cutoff, 61 barriers moved by 0.10 eV (root mean square; 12% of their mean), and most where the defect rearranges the film widely. Nine more had saddles whose filled level lay over r²SCAN's conduction edge or within 0.3 eV of it, and at least four of those ionised. Even with their electrons kept at the defect, the nine fell by 25% on average (17% in HSE06 at those structures), and two by over 75%. At the same structures, 31 r²SCAN barriers differed in VASP by 0.05 eV (root mean square; 6%). Against the RPA at the same structures, 36 barriers of defects with H were on average 12% lower in r²SCAN, and 7 to 8% in HSE06 and DD-PBE0, while HISS's scattered by 12%. For 24 of bare vacancies, the root mean square difference was 5% in HSE06 and DD-PBE0, 10% in r²SCAN and 14% in HISS. ", "lab_check": "We found no measurement of single hops in a film, or of H⁻'s, so only H⁺'s long-range diffusion was tested. For H⁺ in crystalline In₂O₃, HSE06's diffusivity at 450 °C was 6 times the measured one, within our bar of 30 times, but its activation energy was 44% (0.21 eV) too high, which misses our bar of 25%. In amorphous InGaZnO₄, HSE06's diffusivity (a geometric mean of eight cells) was off from four measured ones by a factor of 12 (from the logarithms' root mean square), within the bar of 30, being about 12 times too low at 100 °C and 19 times too high at 400. Its activation energy was 54% (0.44 eV) over the slope through those four, which misses the bar of 25%, and the other methods' were 46 to 68% over. The search was widened after the first comparison, in which HSE06 had a factor of 14 and 61%. The four are from one study, by way of a later paper's figure, of films rich in H whose ratio we took to be 1:1:1, and don't lie on one line: deuterium's slope up to 200 °C is 0.89 eV, and H's from 300 °C is 1.29. In crystalline ZnO, where we set no bar as measured slopes disagree, HSE06's diffusivity at 300 °C was about 85 times two measured ones, which traps may lower. Models of films' anneals and transistors' drift that were built on like calculations have missed their tests against measurements.", "cell": {"atoms": "In24 Ga24 Zn24 O96", "side_Å": 13.43, "film's_density_g/cm³": 5.24}, "site": "cell 7, site 142, an O that was chosen at random, apart from its cell's others", "charges": [{"charge": "+1", "start": {"hydrogen_is": "a hydroxyl", "hydrogen": [{"nearest_O_Å": 0.982, "next_O_Å": 2.01, "between_those_O_Å": 2.98, "nearest_O's_metals": "Ga at 1.86 Å (4 O), Zn at 1.92 Å (4 O)", "Bader_charge_e": 0.62}]}, "search": "16 relaxations at neighbouring places, 32 NEBs and 25 saddles", "hops": [{"hop": "the proton moves to another O", "saddles_on_the_way": 6, "at_the_highest": "a rearrangement on the way", "H_moves_Å": [2.77], "film's_change": {"furthest_move": "Zn by 2.04 Å", "move_over_0.5_Å": "1 Zn and 1 O", "bonds_broken": "2 Zn–O", "bonds_made": "2 Zn–O"}, "saddle": {"its_unstable_mode_moves_most": "O", "hydrogen": [{"nearest_O_Å": 0.989, "next_O_Å": 1.97, "between_those_O_Å": 2.92, "nearest_O's_metals": "Ga at 1.86 Å (4 O), Zn at 1.92 Å (5 O)", "Bader_charge_e": 0.63}], "moving_O's_metals": "Ga at 1.77 Å (4 O), Zn at 1.93 Å (4 O)", "atoms_within_3.5_Å_of_the_moving_O_xyz": "O 0.00 0.00 0.00; Ga -1.00 1.11 0.96; Zn -0.45 -0.87 -1.67; H -0.54 -1.56 1.08; Zn 2.15 0.88 -1.40; O 1.04 -0.02 -2.62; O -0.98 -2.11 1.76; O -0.73 0.71 2.80; O -2.84 0.84 0.66; O -0.45 2.89 0.99; O 3.15 -0.25 -0.20; O -0.10 -2.79 -1.54; O -2.19 -0.16 -2.48", "imaginary_wavenumber_cm⁻¹": 92}, "end": {"hydrogen_is": "a hydroxyl", "hydrogen": [{"nearest_O_Å": 1.005, "next_O_Å": 1.72, "between_those_O_Å": 2.7, "nearest_O's_metals": "Ga at 1.84 Å (4 O), Zn at 2.01 Å (4 O)", "Bader_charge_e": 0.64}]}, "end_over_the_start_eV": {"r²SCAN": 0.22, "HSE06": 0.28, "DD-PBE0": 0.3, "HISS": 0.36, "HSE06, relaxed": 0.29}, "barrier_eV": {"r²SCAN": 0.43, "HSE06": 0.54, "DD-PBE0": 0.6, "HISS": 0.74, "HSE06, relaxed": 0.54}, "barrier's_range_across_methods": {"eV": 0.31, "percent_of_their_mean": 55}, "zero-point_change_eV": -0.06, "other_saddles_that_slow_it": [{"over_r²SCAN's_highest_eV": {"r²SCAN": -0.05, "HSE06": -0.12, "DD-PBE0": -0.13, "HISS": -0.17}, "imaginary_wavenumber_cm⁻¹": 68, "zero-point_change_eV": -0.04, "prefactor_THz": {"100 °C": 6.1, "250 °C": 4.7, "400 °C": 4.2}}], "rates": {"100 °C": {"prefactor_THz": 34.0, "log10_of_the_rate_per_second": {"r²SCAN": 7.5, "HSE06": 6.2, "DD-PBE0": 5.4, "HISS": 3.6, "HSE06, relaxed": 6.1}, "range_in_decades": 3.9, "H's_rate_over_D's": 1.1}, "250 °C": {"prefactor_THz": 26.0, "log10_of_the_rate_per_second": {"r²SCAN": 8.9, "HSE06": 8.0, "DD-PBE0": 7.5, "HISS": 6.3, "HSE06, relaxed": 8.0}, "range_in_decades": 2.6, "H's_rate_over_D's": 1.1}, "400 °C": {"prefactor_THz": 22.0, "log10_of_the_rate_per_second": {"r²SCAN": 9.7, "HSE06": 9.1, "DD-PBE0": 8.7, "HISS": 7.7, "HSE06, relaxed": 9.0}, "range_in_decades": 1.9, "H's_rate_over_D's": 1.1}}, "notes": ["Its rates, and H's over D's (in r²SCAN), count the other saddle given too, while the barrier and the prefactor beside them are those of r²SCAN's highest alone. A height over it is from single points at both saddles, as the search left them, with spin tested only at a narrow gap. Relaxed HSE06 takes HSE06's."]}, {"hop": "the proton moves to another O", "saddles_on_the_way": 4, "H_moves_Å": [3.07], "film's_change": {"furthest_move": "In by 1.03 Å", "move_over_0.5_Å": "1 In, 1 Zn, 3 O and 1 Ga", "bonds_broken": "1 In–O and 1 Zn–O", "bonds_made": "1 In–O, 1 Ga–O and 1 Zn–O"}, "saddle": {"its_unstable_mode_moves_most": "H", "hydrogen": [{"nearest_O_Å": 1.209, "next_O_Å": 1.22, "between_those_O_Å": 2.4, "nearest_O's_metals": "In at 2.04 Å (5 O), In at 2.10 Å (5 O)", "Bader_charge_e": 0.62}], "atoms_within_3.5_Å_of_the_moving_H_xyz": "H 0.00 0.00 0.00; O -0.82 -0.10 -0.88; O 0.67 -0.20 0.99; Ga -0.50 -1.47 1.50; Zn 2.08 0.96 1.23; In -0.03 -1.72 -1.98; O -0.29 -2.69 0.05; In -1.70 1.67 -1.39; O 1.83 -0.79 -2.02; Zn 1.50 1.14 -2.13; O 1.96 2.08 -0.44; O -2.14 -0.80 1.90; O -0.90 2.98 0.08; Ga 0.90 3.27 0.43", "imaginary_wavenumber_cm⁻¹": 663}, "end": {"hydrogen_is": "a hydroxyl", "hydrogen": [{"nearest_O_Å": 0.986, "next_O_Å": 1.91, "between_those_O_Å": 2.88, "nearest_O's_metals": "In at 2.18 Å (6 O), Ga at 2.24 Å (5 O), In at 2.38 Å (6 O)", "Bader_charge_e": 0.59}]}, "end_over_the_start_eV": {"r²SCAN": 0.23, "HSE06": 0.18, "DD-PBE0": 0.14, "HISS": 0.09, "HSE06, relaxed": 0.17}, "barrier_eV": {"r²SCAN": 0.76, "HSE06": 0.77, "DD-PBE0": 0.79, "HISS": 0.82, "HSE06, relaxed": 0.78}, "barrier's_range_across_methods": {"eV": 0.06, "percent_of_their_mean": 7}, "zero-point_change_eV": -0.12, "other_saddles_that_slow_it": [{"over_r²SCAN's_highest_eV": {"r²SCAN": -0.01, "HSE06": 0.0, "DD-PBE0": -0.01, "HISS": -0.02}, "imaginary_wavenumber_cm⁻¹": 79, "zero-point_change_eV": -0.02, "prefactor_THz": {"100 °C": 3.3, "250 °C": 3.2, "400 °C": 3.1}}], "rates": {"100 °C": {"prefactor_THz": 140.0, "log10_of_the_rate_per_second": {"r²SCAN": 2.3, "HSE06": 2.0, "DD-PBE0": 1.9, "HISS": 1.7, "HSE06, relaxed": 1.9}, "range_in_decades": 0.6, "H's_rate_over_D's": 1.1}, "250 °C": {"prefactor_THz": 55.0, "log10_of_the_rate_per_second": {"r²SCAN": 5.2, "HSE06": 5.0, "DD-PBE0": 4.9, "HISS": 4.8, "HSE06, relaxed": 4.9}, "range_in_decades": 0.4, "H's_rate_over_D's": 1.1}, "400 °C": {"prefactor_THz": 33.0, "log10_of_the_rate_per_second": {"r²SCAN": 6.8, "HSE06": 6.6, "DD-PBE0": 6.6, "HISS": 6.5, "HSE06, relaxed": 6.6}, "range_in_decades": 0.3, "H's_rate_over_D's": 1.1}}, "notes": ["Its rates, and H's over D's (in r²SCAN), count the other saddle given too, while the barrier and the prefactor beside them are those of r²SCAN's highest alone. A height over it is from single points at both saddles, as the search left them, with spin tested only at a narrow gap. Relaxed HSE06 takes HSE06's."]}, {"hop": "the proton moves to another O", "saddles_on_the_way": 2, "at_the_highest": "a rearrangement on the way", "H_moves_Å": [3.3], "film's_change": {"furthest_move": "In by 1.21 Å", "move_over_0.5_Å": "1 In, 3 Zn and 3 O", "bonds_broken": "1 In–O and 3 Zn–O", "bonds_made": "1 In–O and 3 Zn–O"}, "saddle": {"its_unstable_mode_moves_most": "H", "hydrogen": [{"nearest_O_Å": 0.976, "next_O_Å": 1.95, "between_those_O_Å": 2.79, "nearest_O's_metals": "Zn at 2.04 Å (4 O), In at 2.26 Å (5 O), In at 2.27 Å (5 O)", "Bader_charge_e": 0.57}], "atoms_within_3.5_Å_of_the_moving_H_xyz": "H 0.00 0.00 0.00; O 0.02 -0.90 0.38; O 1.13 1.45 -0.65; Ga -0.36 1.38 -1.70; Zn -1.01 -0.31 2.03; In 2.11 -0.37 1.06; O -0.15 -0.39 -2.48; In 0.90 -1.92 -1.45; O -1.89 1.62 -0.70; O 0.76 0.38 2.69; O 2.67 -1.56 -0.52; O -2.47 0.98 2.07", "imaginary_wavenumber_cm⁻¹": 77}, "end": {"hydrogen_is": "a hydroxyl", "hydrogen": [{"nearest_O_Å": 0.973, "next_O_Å": 2.13, "between_those_O_Å": 3.01, "nearest_O's_metals": "Zn at 2.05 Å (4 O), In at 2.28 Å (5 O), In at 2.37 Å (5 O)", "Bader_charge_e": 0.58}]}, "end_over_the_start_eV": {"r²SCAN": 0.2, "HSE06": 0.13, "DD-PBE0": 0.05, "HISS": -0.07, "HSE06, relaxed": 0.13}, "barrier_eV": {"r²SCAN": 0.78, "HSE06": 0.79, "DD-PBE0": 0.78, "HISS": 0.77, "HSE06, relaxed": 0.79}, "barrier's_range_across_methods": {"eV": 0.02, "percent_of_their_mean": 2}, "zero-point_change_eV": 0.0, "rates": {"100 °C": {"prefactor_THz": 20.0, "log10_of_the_rate_per_second": {"r²SCAN": 2.8, "HSE06": 2.7, "DD-PBE0": 2.8, "HISS": 2.9, "HSE06, relaxed": 2.6}, "range_in_decades": 0.3, "H's_rate_over_D's": 1.0}, "250 °C": {"prefactor_THz": 22.0, "log10_of_the_rate_per_second": {"r²SCAN": 5.8, "HSE06": 5.8, "DD-PBE0": 5.8, "HISS": 5.9, "HSE06, relaxed": 5.7}, "range_in_decades": 0.2, "H's_rate_over_D's": 1.0}, "400 °C": {"prefactor_THz": 23.0, "log10_of_the_rate_per_second": {"r²SCAN": 7.5, "HSE06": 7.5, "DD-PBE0": 7.5, "HISS": 7.6, "HSE06, relaxed": 7.4}, "range_in_decades": 0.1, "H's_rate_over_D's": 1.0}}}, {"hop": "the proton moves to another O", "saddles_on_the_way": 4, "H_moves_Å": [3.82], "film's_change": {"furthest_move": "Zn by 1.71 Å", "move_over_0.5_Å": "2 Zn, 2 In and 6 O", "bonds_broken": "1 In–O and 3 Zn–O", "bonds_made": "2 In–O, 1 Ga–O and 3 Zn–O"}, "saddle": {"its_unstable_mode_moves_most": "H", "hydrogen": [{"nearest_O_Å": 1.201, "next_O_Å": 1.27, "between_those_O_Å": 2.36, "nearest_O's_metals": "Zn at 1.90 Å (4 O), Ga at 2.02 Å (5 O), In at 2.20 Å (5 O)", "Bader_charge_e": 0.61}], "atoms_within_3.5_Å_of_the_moving_H_xyz": "H 0.00 0.00 0.00; O 0.02 0.80 0.89; O -0.72 -0.82 -0.65; Ga -1.91 0.41 0.44; In 0.34 -0.62 2.55; O -1.71 -1.11 1.79; Zn 0.90 2.48 0.74; In -0.78 -2.62 0.49; O -2.22 1.23 -1.29; In -1.14 -0.12 -2.61; O 0.98 -2.22 1.50; O 0.66 0.92 -2.70", "imaginary_wavenumber_cm⁻¹": 1105}, "end": {"hydrogen_is": "a hydroxyl", "hydrogen": [{"nearest_O_Å": 0.971, "next_O_Å": 2.34, "between_those_O_Å": 2.73, "nearest_O's_metals": "Ga at 2.14 Å (5 O), In at 2.17 Å (6 O), In at 2.20 Å (5 O)", "Bader_charge_e": 0.59}]}, "end_over_the_start_eV": {"r²SCAN": 0.24, "HSE06": 0.24, "DD-PBE0": 0.23, "HISS": 0.27, "HSE06, relaxed": 0.25}, "barrier_eV": {"r²SCAN": 0.81, "HSE06": 0.82, "DD-PBE0": 0.84, "HISS": 0.96, "HSE06, relaxed": 0.83}, "barrier's_range_across_methods": {"eV": 0.15, "percent_of_their_mean": 18}, "zero-point_change_eV": -0.12, "rates": {"100 °C": {"prefactor_THz": 120.0, "log10_of_the_rate_per_second": {"r²SCAN": 3.2, "HSE06": 3.0, "DD-PBE0": 2.7, "HISS": 1.2, "HSE06, relaxed": 2.8}, "range_in_decades": 2.0, "H's_rate_over_D's": 5.3}, "250 °C": {"prefactor_THz": 28.0, "log10_of_the_rate_per_second": {"r²SCAN": 5.7, "HSE06": 5.5, "DD-PBE0": 5.3, "HISS": 4.2, "HSE06, relaxed": 5.4}, "range_in_decades": 1.5, "H's_rate_over_D's": 3.1}, "400 °C": {"prefactor_THz": 14.0, "log10_of_the_rate_per_second": {"r²SCAN": 7.1, "HSE06": 7.0, "DD-PBE0": 6.8, "HISS": 6.0, "HSE06, relaxed": 6.9}, "range_in_decades": 1.1, "H's_rate_over_D's": 2.4}}}]}, {"charge": "−1", "start": {"hydrogen_is": "H on metal", "hydrogen": [{"nearest_O_Å": 2.785, "its_metals": "In at 1.79 Å (4 O)", "Bader_charge_e": -0.42}]}, "search": "22 relaxations at neighbouring places, 24 NEBs and 27 saddles", "ionising": "It can give electrons to the conduction band, as it becomes a hydroxyl. In r²SCAN the lowest such way found has its top 1.13 eV over the start. That is only an upper bound, and has no rate, since the band lies well over its true edge at this k-point.", "hops": [{"hop": "H moves among the metals", "saddles_on_the_way": 3, "H_moves_Å": [4.05], "film's_change": {"furthest_move": "In by 1.14 Å", "move_over_0.5_Å": "2 In, 7 O and 5 Zn", "bonds_broken": "3 In–O and 6 Zn–O", "bonds_made": "2 In–O and 5 Zn–O"}, "saddle": {"its_unstable_mode_moves_most": "H", "hydrogen": [{"nearest_O_Å": 2.464, "its_metals": "Ga at 1.65 Å (4 O)", "Bader_charge_e": -0.45}], "atoms_within_3.5_Å_of_the_moving_H_xyz": "H 0.00 0.00 0.00; Ga 1.61 0.10 -0.30; O 1.40 2.02 0.24; O 1.50 -1.53 -1.35; Zn -1.68 0.61 1.84; O -2.15 -0.96 -1.26; O -1.92 1.91 0.41; Zn -0.20 2.68 -0.69; O 2.47 -0.79 1.07; In -0.61 -2.26 -1.70; Zn -2.58 0.92 -1.34; O -1.11 1.91 -2.14; O -0.09 1.14 2.94; Ga 1.25 2.21 2.07; In 1.88 -2.72 0.45", "imaginary_wavenumber_cm⁻¹": 101}, "end": {"hydrogen_is": "H on metal", "hydrogen": [{"nearest_O_Å": 2.439, "its_metals": "Ga at 1.61 Å (4 O), Zn at 1.94 Å (3 O)", "Bader_charge_e": -0.45}]}, "end_over_the_start_eV": {"r²SCAN": 0.44, "HSE06": 0.53, "DD-PBE0": 0.58, "HISS": 0.64, "HSE06, relaxed": 0.53}, "barrier_eV": {"r²SCAN": 0.64, "HSE06": 0.78, "DD-PBE0": 0.87, "HISS": 1.03, "HSE06, relaxed": 0.78}, "barrier's_range_across_methods": {"eV": 0.38, "percent_of_their_mean": 47}, "zero-point_change_eV": -0.05, "rates": {"100 °C": {"prefactor_THz": 38.0, "log10_of_the_rate_per_second": {"r²SCAN": 4.9, "HSE06": 3.0, "DD-PBE0": 1.9, "HISS": -0.3, "HSE06, relaxed": 3.1}, "range_in_decades": 5.2, "H's_rate_over_D's": 1.0}, "250 °C": {"prefactor_THz": 30.0, "log10_of_the_rate_per_second": {"r²SCAN": 7.3, "HSE06": 5.9, "DD-PBE0": 5.1, "HISS": 3.6, "HSE06, relaxed": 6.0}, "range_in_decades": 3.7, "H's_rate_over_D's": 1.0}, "400 °C": {"prefactor_THz": 28.0, "log10_of_the_rate_per_second": {"r²SCAN": 8.6, "HSE06": 7.6, "DD-PBE0": 6.9, "HISS": 5.8, "HSE06, relaxed": 7.6}, "range_in_decades": 2.9, "H's_rate_over_D's": 1.0}}}, {"hop": "from H on metal to a hydroxyl", "saddles_on_the_way": 4, "H_moves_Å": [2.46], "film's_change": {"furthest_move": "O by 1.57 Å", "move_over_0.5_Å": "9 O, 2 In and 2 Zn", "bonds_broken": "7 In–O and 2 Zn–O", "bonds_made": "3 In–O and 2 Zn–O"}, "saddle": {"its_unstable_mode_moves_most": "H", "hydrogen": [{"nearest_O_Å": 1.43, "next_O_Å": 2.92, "between_those_O_Å": 3.37, "nearest_O's_metals": "Zn at 1.96 Å (5 O), Zn at 2.00 Å (4 O), In at 2.08 Å (4 O)", "its_metals": "In at 1.84 Å (3 O), Zn at 1.97 Å (4 O)", "Bader_charge_e": 0.0}], "atoms_within_3.5_Å_of_the_moving_H_xyz": "H 0.00 0.00 0.00; O -0.86 -0.57 -0.99; In 1.69 0.46 0.55; Zn 0.03 -1.96 0.14; In -0.75 1.14 -2.17; O 1.12 2.04 -1.77; O -1.67 -0.62 2.41; O 1.70 -2.75 -0.65; O 2.22 -0.47 2.41; Zn -2.13 -1.85 -1.76; O 3.41 -0.61 -0.12", "imaginary_wavenumber_cm⁻¹": 841}, "end": {"hydrogen_is": "a hydroxyl", "hydrogen": [{"nearest_O_Å": 0.97, "next_O_Å": 2.6, "between_those_O_Å": 3.27, "nearest_O's_metals": "Zn at 2.01 Å (4 O), In at 2.09 Å (4 O)", "Bader_charge_e": 0.55}], "trapped_electrons": {"of_the_highest_filled_level": "In with 3 O has 23% (and gains 0.77 e), Zn with 3 O has 14% (and gains 0.30 e)", "closest_of_those_metals": "In–Zn at 2.56 Å, against 2.78 in the perfect film"}}, "end_over_the_start_eV": {"r²SCAN": 0.02, "HSE06": -0.06, "DD-PBE0": -0.03, "HISS": 0.06, "HSE06, relaxed": -0.08}, "barrier_eV": {"r²SCAN": 0.92, "HSE06": 0.99, "DD-PBE0": 1.05, "HISS": 1.22, "HSE06, relaxed": 0.98}, "barrier's_range_across_methods": {"eV": 0.29, "percent_of_their_mean": 28}, "zero-point_change_eV": -0.08, "rates": {"100 °C": {"prefactor_THz": 77.0, "log10_of_the_rate_per_second": {"HSE06": 0.6, "DD-PBE0": -0.3, "HISS": -2.5, "HSE06, relaxed": 0.6}, "range_in_decades": 3.2, "H's_rate_over_D's": 2.2}, "250 °C": {"prefactor_THz": 39.0, "log10_of_the_rate_per_second": {"HSE06": 4.1, "DD-PBE0": 3.4, "HISS": 1.9, "HSE06, relaxed": 4.1}, "range_in_decades": 2.2, "H's_rate_over_D's": 1.8}, "400 °C": {"prefactor_THz": 29.0, "log10_of_the_rate_per_second": {"HSE06": 6.1, "DD-PBE0": 5.6, "HISS": 4.4, "HSE06, relaxed": 6.1}, "range_in_decades": 1.7, "H's_rate_over_D's": 1.6}}, "notes": ["At the saddle, in r²SCAN, the highest filled level lies over the conduction edge or within 0.3 eV of it, so in a larger cell the band may take its electrons."]}]}], "note_on_the_runs": "A run of rough relaxations has up to four, with the time of all and the steps of the longest.", "run_times": ["rough r²SCAN relaxations of a search, in our DFT code, 10 runs (169 atoms): 128 to 647 s each on 8 vCPUs (AMD EPYC).", "rough r²SCAN bands, with their saddles and descents, in our DFT code, 56 runs (169 atoms): 136 to 2,565 s each on 8 vCPUs (AMD EPYC, Intel Xeon).", "r²SCAN saddle search and single point, in our DFT code, 7 runs (169 atoms): 240 to 889 s each on 8 vCPUs (AMD EPYC, Intel Xeon).", "single points in HSE06, DD-PBE0, HISS, with the search for lower states, in our DFT code, 2 runs (169 atoms): 54 to 78 s each on one H100.", "HSE06 saddle search and single point, in our DFT code (169 atoms): 86 s on one H100.", "r²SCAN relaxation and single point, in our DFT code, 6 runs (169 atoms): 300 to 491 s each on 8 vCPUs (AMD EPYC, Intel Xeon).", "HSE06 relaxation and single point, in our DFT code (169 atoms): 43 s on one H100.", "the whole cell's rough r²SCAN force constants, by finite differences, in our DFT code, 7 runs (169 atoms): 167 to 455 s each on one H200.", "the whole cell's rough r²SCAN force constants, by finite differences, in our DFT code, 5 runs (169 atoms): 181 to 232 s each on one H100.", "single points in HSE06, DD-PBE0, HISS, with the search for lower states, in our DFT code, 10 runs (169 atoms): 40 to 97 s each on one H200.", "HSE06 saddle search and single point, in our DFT code, 5 runs (169 atoms): 33 to 76 s each on one H200.", "HSE06 relaxation and single point, in our DFT code, 5 runs (169 atoms): 23 to 30 s each on one H200.", "single points in r²SCAN, HSE06, DD-PBE0, HISS, with the search for lower states, in our DFT code, 6 runs (169 atoms): 48 to 69 s each on one H100."]}